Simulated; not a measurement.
{"formula": "Au6Zn", "space_group": "R-3m", "property": "optical response and colour of a metal", "method": {"name": "r²SCAN", "program": "dft", "known_error": "In our tests on 21 metals, its reflectance near 633 nm missed the measured one by 4 percentage points in the median, but by 19 to 28 in copper, TiN and AuAl₂, and in an earlier test by 38 in VN."}, "notes": ["The spectrum is that of independent particles, without local fields or spin–orbit coupling. The free electrons' damping isn't calculated, but taken as 0.1 eV. The transitions between bands are smeared by 0.1 eV, and their lifetimes, which would smooth peaks and dips, are left out.", "A reflectance is a flat surface's at normal incidence, and the colour is that of its mirror reflection in daylight. They and ε are means over polarisations. The film is free-standing and has that mean ε, and the sunlight is AM1.5G. The sphere is far smaller than the wavelength, and a value for a range is a mean over photon energy. The dip is the lowest clear local minimum from 390 to 750 nm, and its place is only rough.", "r²SCAN puts the filled d bands of Au too high, so any transitions from them begin too low, in a true metal by some tenths of an eV.", "The lowest plasmon is taken as the first energy at which ε₁ rises through zero with an ε₂ under 2, or under 5 if that zero is sharp."], "structure": {"cell": {"a": 4.596, "c": 19.675}, "sites": [["Au", "6c", 0, 0, 0.1394], ["Au", "6c", 0, 0, 0.2885], ["Au", "6c", 0, 0, 0.4289], ["Zn", "3a", 0, 0, 0]], "relaxed_in": "r²SCAN", "starting_structure": "a calculated one from the Alexandria database"}, "values": {"unscreened_plasma_energy_of_free_electrons_eV": 8.89, "least_unscreened_plasma_energy_over_polarisations_eV": 8.55, "polarisation_of_plasmon_and_onset": "none, as they are those of the mean ε", "lowest_plasmon_eV": null, "interband_onset_eV": null, "reflectance_percent": {"450 nm": 42, "550 nm": 83, "633 nm": 93, "650 nm": 94}, "permittivity_at_633_nm": {"ε1": -15, "ε2": 2.2}, "dip_in_reflectance": {"wavelength_nm": 420, "reflectance_percent": 36}, "interband_ε2": {"0.5 eV": 37, "0.75 eV": 8.2, "1 eV": 3.4, "1.25 eV": 2.0, "1.5 eV": 1.3, "2 eV": 1.2, "3 eV": 5.9, "5 eV": 4.6}, "plasmonic_quality_−ε1/ε2_at_633_nm": 6.9, "colour_CIELAB": {"L*": 93, "a*": -3, "b*": 33, "C*": 33}, "sunlight_absorbed_by_an_opaque_piece_percent": 16, "daylight_through_a_10_nm_film_percent": 59, "width_of_hyperbolic_range_eV": 0.0, "absorption_of_a_small_sphere_in_water_um2_per_um3": {"400 to 700 nm": 36, "700 to 1350 nm": 0.56}, "mean_interband_ε2_from_800_to_2500_nm": 6.8}, "ground_state": {"method": "r²SCAN", "program": "dft", "energy_above_hull_meV_per_atom": 43, "magnetic_order": "none"}, "notes_on_the_results": {"notes": ["The free electrons' plasma energy is 8.89 eV (9.1 across c and 8.5 along c). The mean ε₁ first rises through zero at 4.78 eV, but with an ε₂ of 4.7 that is too damped to count as a plasmon. With such a loss a zero counts only if its width is under a fifth of its energy, and this one's width is more than that energy. The mean ε has no plasmon up to 23 eV.", "Up to 8 eV, the mean ε₂ of the transitions between bands has a local peak of 7.3 at 3.4 eV. It is already over 1 at 0.3 eV, the lowest energy that is looked at, so no onset is given.", "Between 0.5 and 5 eV, a small sphere of it in water absorbs with its most prominent peak at 2.57 eV, where its cross-section for each volume is 75 μm² per μm³ and ε is −4.3 + 3.5i for the polarisation that absorbs most. The sphere's plasmon needs ε₁ near −3.5 and a small ε₂.", "From 2.99 eV to 3.18 eV, ε₁ is negative for one polarisation and positive for another. But to count as hyperbolic it has to be larger in size than ε₂ in both, and no such range is 0.05 eV wide. Within that stretch it comes nearest at 3.08 eV, where ε is −0.91 + 6.9i across c and 0.32 + 6.5i along c."]}, "run_times": {"this_property": ["r²SCAN single point with independent-particle optics (7 atoms, 500 k-points, 102 bands, k·p interpolation between the k-points): 65 s on 4 vCPUs (AMD EPYC)."]}}